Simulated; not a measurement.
{"material": "amorphous Ga₂₂Se₇₈", "nominal_atomic_percent": {"Ga": 22.0, "Se": 78.0}, "how_its_cells_were_made": "A learned potential (a NEP) cooled 6 melts of about 100 atoms (starting temperature 1200 K) at 0.7 K/ps, under 0.3 GPa, and another, PET-MAD, annealed them. VASP, in r²SCAN+rVV10 without spin, then relaxed each glass's atoms and volume at 0 K. The melts were cooled under a load, which was chosen to bring six trial glasses near their measured densities. So fast a quench leaves more disorder than a real glass has, and the composition may really crystallise or unmix.", "cell": "Number 3 of 6. One cell's values scatter about the glass's.", "atoms_in_the_cell": {"Ga": 22, "Se": 78}, "structure": {"method": "A learned potential's quench, last relaxed in r²SCAN+rVV10 by our DFT code.", "cubic_cell_side_angstrom": 14.165, "positions_angstrom": {"Ga": [[7.07, 1.65, 10.82], [4.08, 4.29, 1.3], [0.75, 12.85, 8.17], [0.61, 1.77, 10.48], [3.12, 5.69, 12.42], [5.2, 8.78, 11.58], [3.96, 3.06, 4.7], [9.96, 7.29, 8.97], [5.73, 3.02, 7.79], [11.79, 13.31, 10.05], [12.74, 1.52, 7.21], [2.11, 1.95, 6.9], [4.01, 10.95, 8.92], [3.69, 8.19, 0.81], [6.79, 8.58, 8.5], [3.79, 6.58, 3.61], [6.24, 5.6, 10.19], [9.3, 0.58, 7.5], [11.53, 12.11, 6.42], [4.74, 9.26, 5.44], [12.75, 9.73, 8.66], [9.1, 4.07, 8.49]], "Se": [[5.22, 6.5, 1.6], [2.52, 11.67, 7.19], [3.25, 13.76, 0.02], [5.07, 6.88, 8.61], [9.72, 9.41, 3.27], [2.57, 4.53, 3.28], [13.01, 1.62, 13.44], [13.66, 11.73, 9.93], [11.55, 11.65, 1.36], [6.57, 13.61, 9.69], [8.49, 7.5, 4.05], [10.65, 2.05, 6.25], [10.42, 3.14, 12.99], [8.52, 11.1, 4.44], [7.44, 9.54, 0.13], [5.48, 13.25, 0.47], [10.22, 12.8, 4.53], [8.77, 8.31, 7.25], [1.97, 7.46, 13.55], [10.14, 12.62, 8.39], [13.29, 13.15, 1.75], [12.08, 10.68, 13.44], [3.13, 9.49, 10.58], [0.7, 6.5, 7.78], [5.49, 6.45, 12.31], [10.66, 13.45, 12.16], [5.92, 13.76, 2.73], [2.13, 0.63, 8.97], [4.68, 12.12, 3.8], [0.29, 7.34, 5.58], [12.96, 5.71, 4.76], [0.57, 0.39, 12.43], [0.13, 3.18, 6.57], [11.02, 1.3, 2.33], [2.44, 9.85, 4.95], [7.44, 14.1, 6.11], [10.93, 6.15, 5.77], [14.03, 3.24, 0.63], [6.22, 3.35, 4.04], [12.49, 1.43, 9.63], [3.24, 3.55, 13.43], [2.36, 5.21, 10.18], [2.3, 8.4, 2.93], [8.44, 6.07, 2.16], [9.36, 2.74, 2.95], [8.86, 11.98, 11.59], [8.34, 11.6, 13.95], [11.17, 7.54, 0.84], [7.31, 9.37, 10.69], [11.39, 8.65, 10.32], [5.6, 0.5, 7.47], [2.09, 11.7, 0.35], [0.45, 1.91, 2.46], [12.73, 2.1, 3.86], [7.48, 4.26, 6.8], [5.85, 10.07, 3.44], [10.04, 6.82, 13.06], [5.82, 2.77, 1.8], [8.14, 3.75, 13.3], [5.39, 3.25, 10.19], [11.46, 5.16, 12.26], [8.63, 5.64, 10.34], [4.7, 12.6, 10.62], [5.78, 10.46, 7.31], [10.39, 4.79, 2.21], [11.22, 5.3, 8.02], [5.17, 6.92, 5.47], [13.05, 8.67, 0.0], [0.53, 8.25, 9.25], [3.09, 0.86, 5.01], [13.54, 13.56, 6.31], [12.23, 9.88, 6.4], [7.32, 1.55, 13.18], [3.63, 3.9, 7.0], [9.14, 1.9, 9.59], [0.36, 4.13, 10.81], [5.07, 9.91, 13.8], [1.03, 11.95, 2.41]]}}, "density": {"method": "The volume that VASP's r²SCAN+rVV10 gave after the learned potential's quench.", "known_error": "It was about 4% under the measured density in 32 chalcogenide glasses and films.", "g_per_cm3": 4.5}, "thermal_conductivity": {"method": "Calculated by the harmonic theory of Allen and Feldman, in r²SCAN+rVV10 without spin, by our plane-wave PAW DFT code. That relaxed the cell's atoms again at its volume, to 0.003 eV/Å, and found its force constants by perturbation theory, at 420 eV and Γ. They were interpolated to 4×4×4 wavevectors. The long-ranged forces of the Born charges are left out in this cell, where the filled and empty levels at that k-point, which may be a defect's, lie within 0.5 eV, and the levels there are smeared by 0.05 eV. A mode's diffusivity sums its couplings to the others by the heat flux, and we gave that sum's delta function a Gaussian's standard deviation of 0.38 meV, which is four spacings of the lower half of the modes. The modes have Bose–Einstein statistics, and the structure is frozen at every temperature. Anharmonicity, the long free paths of sound waves, any electrons' heat and a film's interfaces are left out.", "known_error": "It usually reads low, and it failed its check on changes. For about 35 chalcogenide glasses and films at room temperature, it gave a median of about 0.75 of the measured value, and 0.6 to 1.15 for eight in ten. Most bulk selenides read about 0.7, as did Ge₂Sb₂Te₅, the best-measured film, while one laboratory's films and two Te-rich glasses mostly read high. It followed the changes among bulk Ge–Ga–Se glasses, but among like tellurides it did worse than assuming none. Other temperatures are unchecked, and many such glasses soften or crystallise below 600 K.", "at_300_k_w_per_m_k": 0.173, "along_x_y_and_z_at_300_k_w_per_m_k": [0.175, 0.187, 0.158], "by_temperature_w_per_m_k": {"100 K": 0.155, "150 K": 0.165, "200 K": 0.17, "250 K": 0.172, "300 K": 0.173, "400 K": 0.175, "500 K": 0.175, "600 K": 0.176}}, "run_times": ["r²SCAN+rVV10 relaxation, perturbation theory and Allen–Feldman sums in our DFT code (100 atoms): 3,471 s on 16 vCPUs (AMD EPYC)."]}